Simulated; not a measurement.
{"formula": "AlCrF5", "space_group": "Immm", "property": "effective masses", "method": {"name": "r²SCAN+U without spin–orbit coupling or phonons, as the bare bands' conductivity masses, averaged over each edge's carriers at 300 K", "program": "The DFT code and BoltzTraP2 26.3.1"}, "notes": ["A carrier's mass is the harmonic mean over directions.", "The distance to the next band is the least at one k-point, among the states within 0.1 eV of the edge.", "A density-of-states mass is that of one band with both spins which would hold as many carriers.", "The moments are held in their order, which a real crystal may have lost at 300 K. Another order, even of nearly the same energy, can halve or double a heavy mass.", "Values are capped at 50 mₑ. A heavier mass is only rough, and the interpolation's noise can make it far too light.", "These masses can depend strongly on the U, and with the same U two codes differed by a quarter in one of our tests. Real carriers in such a crystal may hop as small polarons, which are left out.", "Coordinates of k are in the reciprocal axes of the conventional cell.", "The remaining notes are on the crystal's structure and ground state.", "In our tests on five chlorides and bromides, the gap in r²SCAN with a U was up to 1.5 eV too narrow. We have tested no fluoride, whose gap may be several eV too narrow.", "r²SCAN+U can choose the wrong magnetic order, or give one to a crystal that really has none."], "caution": "Some of these results are doubtful; see the notes after them.", "structure": {"cell": {"a": 3.611, "b": 6.213, "c": 7.468}, "sites": [["Al", "2a", 0, 0, 0], ["Cr", "2c", 0.5, 0.5, 0], ["F", "2b", 0, 0.5, 0.5], ["F", "4g", 0, 0.291, 0], ["F", "4i", 0, 0, 0.2393]], "relaxed_in": "r²SCAN+U (U = 1 eV on Cr)", "starting_structure": "a calculated one from the Materials Project"}, "values": {"electron_mass_mₑ": 2.3, "electron_masses_by_direction_mₑ": {"along a": 1.8, "along b": 2.3, "along c": 3.0}, "electron_density_of_states_mass_mₑ": 1.4, "effective_density_of_conduction_states_at_300_K_per_cm3": 4e+19, "conduction_bottom_at": "zone-boundary point k = (0, 0, 1)", "distance_to_the_next_conduction_band_of_its_spin_eV": 3.43, "distance_to_the_conduction_bottom_of_the_other_spin_eV": 1.59, "hole_mass_mₑ": 4.5, "hole_masses_by_direction_mₑ": {"along a": 1.5, "along b": "over 50", "along c": "over 50"}, "hole_density_of_states_mass_mₑ": 9.4, "effective_density_of_valence_states_at_300_K_per_cm3": 7.2e+20, "valence_top_at": "zone-boundary point k = (0, 0.5, 0.5)", "distance_to_the_next_valence_band_of_its_spin_eV": 1.08, "distance_to_the_valence_top_of_the_other_spin_eV": "over 3"}, "ground_state": {"method": "r²SCAN+U", "program": "dft", "energy_above_hull_meV_per_atom": 29, "magnetic_order": "ferromagnetic", "kind_of_order_is_decided_in_this_method": false}, "notes_on_the_results": {"notes": ["Holes, whose edge lies at the zone-boundary point k = (0, 0.5, 0.5): 1.53 mₑ along a, 56 along b and 8900 along c, with a harmonic mean of 4.46. Their density-of-states mass, that of one band with both spins which would hold as many carriers as all their valleys do, is 9.36 mₑ. At the edge's own wavevector, the next band of its spin lies 1.19 eV lower. Among the states within 0.1 eV of the edge, that vertical distance falls to about 1.08 eV. The other spin's edge lies about 4.69 eV lower.", "The gap of these bands, 1.55 eV, is well under HSE06's, 3.44, but HSE06 can overstate the gaps of such compounds, so either may be the nearer.", "The remaining notes are on the crystal's structure and ground state.", "The lowest calculated mixture of competing phases rests on the fitted energy of Cr, with which that metal's compounds are usually off by 0.1 eV for each of its atoms, and seldom by over 0.3. Alloys and other metal-rich compounds of Cr are left out in r²SCAN+U, and one of them might lower the mixture.", "The magnetic order is undecided, since the lowest states are too close to rank with confidence.", "The gap depends on the order: in r²SCAN+U and on the same k-points, another state, with opposed spins and no net moment, has a gap that is 0.17 eV wider."], "on_the_method": {"known_error": "We have no test on magnets or on bands as narrow as its holes', whose masses depend strongly on the functional and the U, and whose real carriers often hop as small polarons."}}, "run_times": {"this_property": ["r²SCAN+U single point with band energies, 4 runs (7 atoms, 768 k-points, spin-polarised): from 11 s (bands at 120 k-points) to 17 s (bands at 320 k-points) on 16 vCPUs (AMD EPYC), summing to 56 s.", "r²SCAN+U single point with band energies (7 atoms, 768 k-points, bands at 1 k-point, spin-polarised): 20 s on 4 vCPUs (AMD EPYC).", "BoltzTraP2, band interpolation and Boltzmann transport (7 atoms, 2 bands, 348 irreducible k-points): 4 s on 4 vCPUs (AMD EPYC).", "Together these used 17 vCPU-minutes."]}}